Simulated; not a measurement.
{"formula": "ZnBeS2", "space_group": "R3m", "property": "relaxed structure and formation energy", "method": {"name": "r²SCAN", "program": "dft", "known_error": "On compounds other than oxides and halides in our tests, it missed measured formation enthalpies by 0.06 eV per atom and volumes by 1.6% on average. Its competing phases and elements may have used any of our builds. Put on one zero, their energies agreed within 0.13 meV per atom in nine of ten, but about one magnetic run in fifty ended in another state."}, "notes": ["A learned potential took the relaxation's first steps, and DFT finished it. No distortion of lower symmetry was looked for, except any that an order of spins or orbitals brings, so the crystal may be unstable against one.", "The hull is built from a list of measured and predicted phases of these elements, in the same method. Most of those were relaxed by a learned potential and then loosely by DFT, which in a few left the potential's cell as it was.", "A label such as S1 counts that element's sites, in the structure's order.", "The formation energy is relative to hcp Zn, hcp Be and orthorhombic S₈.", "Our list of phases has no other structure of this formula, so none was compared.", "The relaxed crystal is itself among the listed phases, one from the Materials Project.", "The gap in r²SCAN is typically 20 to 30% too narrow, by our tests."], "values": {"formation_energy_eV_per_atom": -1.051, "energy_above_hull_meV_per_atom": 51, "cohesive_energy_eV_per_atom": 3.85, "band_gap_eV": 3.3, "gap_is_direct": false, "least_direct_gap_eV": 3.87, "density_g_per_cm3": 3.39, "volume_Å3_per_atom": 16.98, "magnetic_order": "none", "dimensions_of_bonding": 3, "is_polar": true, "nearest_neighbours_Å": {"Be–S": 2.09, "Zn–S": 2.28}, "neighbours": {"Zn": "4 S (3 at 2.28 and 1 at 2.32 Å) [ZnS₄ tetrahedron, angles 105 to 113°]", "Be": "4 S (1 at 2.09 and 3 at 2.19 Å) [BeS₄ tetrahedron]", "S1": "3 Be at 2.19 Å and 1 Zn at 2.32 Å", "S2": "1 Be at 2.09 Å and 3 Zn at 2.28 Å"}, "shortest_distances_of_other_pairs_Å": {"Zn–Zn": 3.63, "Be–Be": 3.63, "Zn–Be": 3.63}, "lowest_mixture_of_other_formulas": [{"formula": "BeS", "space_group": "F-43m", "share_of_atoms": 0.5, "formation_energy_eV_per_atom": -1.222, "structure_is_from": "the Materials Project"}, {"formula": "ZnS", "space_group": "F-43m", "share_of_atoms": 0.5, "formation_energy_eV_per_atom": -0.982, "structure_is_from": "the Materials Project"}], "energy_above_that_mixture_meV_per_atom": 51}, "structure": {"cell": {"a": 3.629, "c": 17.867}, "sites": [["Zn", "3a", 0, 0, 0], ["Be", "3a", 0, 0, 0.4994], ["S", "3a", 0, 0, 0.1297], ["S", "3a", 0, 0, 0.6162]], "relaxed_in": "r²SCAN", "before_relaxation": {"source": "a calculated one from the Materials Project", "space_group": "R3m", "cell": {"a": 3.655, "c": 17.95}, "sites": [["Zn", "3a", 0, 0, 0], ["Be", "3a", 0, 0, 0.4994], ["S", "3a", 0, 0, 0.1305], ["S", "3a", 0, 0, 0.616]]}}, "notes_on_the_results": {"notes": ["Through its 4 S, Zn shares corners with 6 Zn (Zn–S–Zn 105°) and 6 Be. Through its 4 S, Be shares corners with 6 Zn and 6 Be (Be–S–Be 112°).", "No moments survive from a start with parallel spins.", "The band gap is indirect, from Γ to the zone-boundary point k = (0, 0.5, 1). The least direct gap lies at Γ. Here k is in the reciprocal axes of the conventional cell."]}, "run_times": {"relaxation_and_ground_state": ["r²SCAN single point, 2 runs (4 atoms): 4 s (196 k-points, spin-polarised) and 5 s (500 k-points) on 4 vCPUs (Intel Xeon).", "r²SCAN relaxation (4 atoms, 196 k-points, 3 steps): 4 s on 4 vCPUs (AMD EPYC 9R45).", "r²SCAN single point with band energies, 2 runs (4 atoms, 196 k-points): 5 s (bands at 8 k-points) and 7 s (bands at 98 k-points) on 4 vCPUs (Intel Xeon).", "Together these used 1.7 vCPU-minutes."]}}